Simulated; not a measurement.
{"formula": "C9H6N2S", "space_group": "P-1", "property": "relaxed structure and formation energy", "method": {"name": "r²SCAN+rVV10", "program": "dft", "known_error": "On molecular and organic crystals with hydrogen in our tests, none with a Hubbard U, it put 14 formation energies 0.1 eV per atom below their measured enthalpies, and made volumes 5% too small, on average. Its competing phases and elements may have used any of our builds. Put on one zero, their energies agreed within 0.13 meV per atom in nine of ten, but about one magnetic run in fifty ended in another state."}, "notes": ["The hull is built from a list of measured and predicted phases of these elements, in the same method. Most of those were relaxed by a learned potential and then loosely by DFT, which in a few left the potential's cell as it was.", "The formation energy leaves out zero-point energy, which matters with so much hydrogen.", "The cohesive energy is relative to free atoms, and not to free molecules.", "An organic compound can lie far above the hull and still keep, since its bonds change only over high barriers.", "The groups are judged by their atoms' distances, and leave out bonds to metals.", "A label such as C1 counts that element's sites, in the structure's order.", "The formation energy is relative to graphite, H₂ molecules, N₂ molecules and orthorhombic S₈.", "Our list of phases has no other structure of this formula, so none was compared.", "In a crystal of molecules, the gap in r²SCAN+rVV10 was typically 35 to 45% narrower than by G₀W₀ in our tests."], "values": {"formation_energy_eV_per_atom": 0.145, "energy_above_hull_meV_per_atom": 321, "cohesive_energy_eV_per_atom": 5.19, "band_gap_eV": 2.02, "gap_is_direct": false, "least_direct_gap_eV": 2.04, "density_g_per_cm3": 1.42, "volume_Å3_per_atom": 11.32, "magnetic_order": "none", "covalent_groups_of_non_metals_per_formula_unit": {"C9H6N2S": 1}, "dimensions_of_bonding": 0, "is_polar": false, "nearest_neighbours_Å": {"C–H": 1.08, "C–N": 1.16, "C–C": 1.38, "C–S": 1.72}, "neighbours": {"C1, C8, C11 and C18": "1 N at 1.16 Å and 1 C at 1.41 to 1.42 Å (N–C–C 178 to 179°)", "C2, C5, C14 and C17": "2 C at 1.38 to 1.49 Å (122 to 127° apart) and 1 S at 1.72 to 1.74 Å", "C3 and C16": "3 H at 1.09 Å and 1 C at 1.48 to 1.49 Å", "C4 and C15": "3 C at 1.38 to 1.42 Å", "C6, C7, C9, C10, C12 and C13": "1 H at 1.08 to 1.09 Å and 2 C at 1.38 to 1.40 Å (C–C–C 113 to 131°)", "H1, H2, H3, H4, H5, H6, H7, H8, H9, H10, H11 and H12": "1 C at 1.08 to 1.09 Å", "N1, N2, N3 and N4": "1 C at 1.16 Å", "S1 and S2": "2 C at 1.72 to 1.74 Å (92° apart)"}, "lowest_mixture_of_other_formulas": [{"formula": "C", "share_of_atoms": 0.481}, {"formula": "(NH4)2S", "space_group": "Fm-3m", "share_of_atoms": 0.356, "formation_energy_eV_per_atom": -0.377, "structure_is_from": "OQMD"}, {"formula": "C3H6N6", "space_group": "P2_1/c", "share_of_atoms": 0.093, "formation_energy_eV_per_atom": -0.23}, {"formula": "(NH4)2S5", "space_group": "P2_1/c", "share_of_atoms": 0.069, "formation_energy_eV_per_atom": -0.3, "structure_is_from": "the Materials Project"}], "energy_above_that_mixture_meV_per_atom": 321}, "structure": {"cell": {"a": 8.661, "b": 9.711, "c": 9.958, "alpha": 81.12, "beta": 80.19, "gamma": 87.78}, "sites": [["C", "2i", 0.004, 0.238, 0.1209], ["C", "2i", 0.0237, 0.2382, 0.6032], ["C", "2i", 0.0597, 0.6773, 0.2939], ["C", "2i", 0.1087, 0.1249, 0.1435], ["C", "2i", 0.1228, 0.1294, 0.3938], ["C", "2i", 0.1381, 0.1375, 0.6236], ["C", "2i", 0.1606, 0.0808, 0.2663], ["C", "2i", 0.1657, 0.0572, 0.0285], ["C", "2i", 0.1936, 0.0758, 0.5067], ["C", "2i", 0.3126, 0.426, 0.0949], ["C", "2i", 0.3298, 0.4435, 0.6052], ["C", "2i", 0.3331, 0.4127, 0.8492], ["C", "2i", 0.3742, 0.3693, 0.212], ["C", "2i", 0.3753, 0.3656, 0.9787], ["C", "2i", 0.3825, 0.3694, 0.7232], ["C", "2i", 0.4296, 0.8171, 0.7085], ["C", "2i", 0.4848, 0.2652, 0.1884], ["C", "2i", 0.487, 0.2568, 0.7012], ["H", "2i", 0.0219, 0.7101, 0.1946], ["H", "2i", 0.0357, 0.5663, 0.3264], ["H", "2i", 0.1864, 0.6891, 0.2814], ["H", "2i", 0.177, 0.1084, 0.722], ["H", "2i", 0.2455, -0.0047, 0.266], ["H", "2i", 0.2249, 0.5083, 0.0899], ["H", "2i", 0.2816, -0.0062, 0.5005], ["H", "2i", 0.2492, 0.499, 0.8497], ["H", "2i", 0.3031, 0.8095, 0.7418], ["H", "2i", 0.3403, 0.4017, 0.3123], ["H", "2i", 0.4582, 0.9277, 0.6946], ["H", "2i", 0.461, 0.7788, 0.6098], ["N", "2i", 0.0796, 0.6681, 0.9006], ["N", "2i", 0.2136, 0.0016, 0.9346], ["N", "2i", 0.2869, 0.5062, 0.5093], ["N", "2i", 0.4289, 0.8363, 0.319], ["S", "2i", 0.0145, 0.7422, 0.5627], ["S", "2i", 0.4873, 0.763, 0.9804]], "relaxed_in": "r²SCAN+rVV10", "before_relaxation": {"source": "a measured one from the Crystallography Open Database", "space_group": "P-1", "cell": {"a": 9.112, "b": 9.938, "c": 10.135, "alpha": 81.1, "beta": 80.71, "gamma": 86.7}, "sites": [["C", "2i", 0.0028, 0.2431, 0.133], ["C", "2i", 0.025, 0.2376, 0.6038], ["C", "2i", 0.0584, 0.6773, 0.2993], ["C", "2i", 0.1063, 0.1304, 0.1521], ["C", "2i", 0.1177, 0.1354, 0.3961], ["C", "2i", 0.1315, 0.1367, 0.6227], ["C", "2i", 0.1545, 0.0882, 0.2704], ["C", "2i", 0.1586, 0.0674, 0.0367], ["C", "2i", 0.1835, 0.0797, 0.5059], ["C", "2i", 0.319, 0.4231, 0.0924], ["C", "2i", 0.3383, 0.4353, 0.6117], ["C", "2i", 0.3413, 0.4076, 0.8508], ["C", "2i", 0.3765, 0.366, 0.2072], ["C", "2i", 0.3794, 0.3637, 0.9814], ["C", "2i", 0.3892, 0.3647, 0.7303], ["C", "2i", 0.4318, 0.8159, 0.7138], ["C", "2i", 0.4829, 0.2653, 0.1863], ["C", "2i", 0.4941, 0.2544, 0.7101], ["H", "2i", 0.0266, 0.702, 0.2128], ["H", "2i", 0.0397, 0.5829, 0.3318], ["H", "2i", 0.163, 0.6919, 0.2908], ["H", "2i", 0.1654, 0.1091, 0.7047], ["H", "2i", 0.2237, 0.0157, 0.2693], ["H", "2i", 0.2475, 0.4937, 0.0906], ["H", "2i", 0.2563, 0.0102, 0.5025], ["H", "2i", 0.2705, 0.4789, 0.8474], ["H", "2i", 0.3274, 0.803, 0.7428], ["H", "2i", 0.3458, 0.3936, 0.2912], ["H", "2i", 0.4521, 0.9107, 0.707], ["H", "2i", 0.461, 0.7866, 0.6272], ["N", "2i", 0.0804, 0.668, 0.8837], ["N", "2i", 0.2023, 0.0147, 0.9435], ["N", "2i", 0.2967, 0.4923, 0.5175], ["N", "2i", 0.4251, 0.8358, 0.3055], ["S", "2i", 0.0099, 0.739, 0.5598], ["S", "2i", 0.4896, 0.7633, 0.9776]]}}, "measured": ["Measured at an unlisted temperature: a = 9.112 Å, b = 9.938 Å, c = 10.135 Å, α = 81.10°, β = 80.71° and γ = 86.70° (Liu et al., Acta Crystallographica E, 2013; COD 2238147). The relaxed volume is 8.8% smaller. In the measured cell, the relaxed fractional coordinates put every atom but H within 0.19 Å of its measured place, and every H within 0.28 Å. A measured place of H is often rough, above all where it was found with X-rays, which hardly see H and put it too near the atom that it is bonded to."], "notes_on_the_results": {"notes": ["DFT reaches this structure both by itself and after a learned potential has taken the relaxation's first steps. No distortion of lower symmetry was looked for, except any that an order of spins or orbitals brings, so the crystal may be unstable against one.", "Its volume ends 9% smaller than in the measured structure from which it began. The calculation leaves out thermal and zero-point expansion.", "The strongest bonds, judged by their lengths, form separate C₉H₆N₂S groups, and the shortest contact between those is H–N at 2.22 Å. Between atoms other than H it is C–N at 3.22 Å.", "No moments survive from a start with parallel spins.", "The band gap is indirect, from the zone-boundary point k = (0.5, 0, 0.5) to a point near k = (0.18, 0.41, 0.47). The least direct gap lies at a point near k = (0.2, 0.29, 0.45). Here k is in the reciprocal axes of the conventional cell."]}, "run_times": {"relaxation_and_ground_state": ["The learned potential PET-MAD, first guess at the structure, which DFT may not use (72 atoms): 43 s on 4 vCPUs (AMD EPYC).", "r²SCAN+rVV10 single point, 2 runs (72 atoms, 12 k-points, spin-polarised): 19 to 40 s each on 16 vCPUs (Intel Xeon).", "r²SCAN+rVV10 relaxation, 4 runs (72 atoms): from 15 s (18 k-points, 2 steps) to 57 s (54 k-points, 2 steps) on 16 vCPUs, summing to 2.5 min.", "r²SCAN+rVV10 single point with band energies, 3 runs (72 atoms, 18 k-points): from 14 s (bands at 15 k-points) to 56 s (bands at 70 k-points) on 16 vCPUs (Intel Xeon), summing to 1.9 min.", "Together these used 89 vCPU-minutes."]}}